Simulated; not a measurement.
{"formula": "Ag", "space_group": "R-3m", "property": "Bader charges", "method": {"name": "r²SCAN, with Bader's analysis of the density", "program": "our DFT code", "known_error": "In our tests on over 100 crystals, our DFT code's and VASP's mean charges of an element differed by 0.01 e in the median, and by about 0.3 e at most, in perchlorates, where our DFT code's match a calculation with all the electrons."}, "notes": ["A Bader charge is not an oxidation state: in a salt it's usually smaller, and in an alloy it also counts how the atoms share the space.", "Our own script averages the atoms' charges, and gives any maximum of the density on a bond between two like atoms of a non-metal or metalloid to those atoms.", "Electrons between the atoms, as in an electride, count as an atom's unless the density has a maximum there."], "values": {"mean_charges_e": {"Ag": 0.0}, "mean_basin_volumes_Å3": {"Ag": 17.3}}, "structure": {"cell": {"a": 2.897, "c": 21.42}, "sites": [["Ag", "3a", 0, 0, 0], ["Ag", "6c", 0, 0, 0.2223]], "relaxed_in": "r²SCAN", "starting_structure": "a calculated one from the Open Quantum Materials Database"}, "ground_state": {"method": "r²SCAN", "program": "our DFT code", "energy_above_hull_meV_per_atom": 0, "magnetic_order": "none"}, "run_times": {"this_property": ["Our DFT code, r²SCAN single point with Bader charges (3 atoms, 5,488 k-points): 18 s on 4 vCPUs (AMD EPYC)."]}}